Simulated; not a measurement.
{"formula": "YPO4", "space_group": "P6_222", "property": "orbital make-up of the electronic states", "method": {"name": "r²SCAN, with Löwdin's projections of the states", "program": "our DFT code", "known_error": "In our tests on 61 crystals, our DFT code and VASP agreed within 0.05 eV on a centre and 1 point on a share nine times in ten, but another choice of orbitals often changes a share by 10 to 60% of itself, and typically moves a centre by 0.1 eV, or by 0.3 for an early metal's d and 0.7 for a metal's p."}, "notes": ["Our DFT code projects the states on free atoms' orbitals, made orthogonal by Löwdin's method, and our own script averages over energy, so counts and shares are approximate.", "A shell's centre is the mean energy of the middle 80% of its filled states, over all its element's atoms, and its marks are the means around their 10% and 90% points. Its count includes its share of the bonds, so a formally empty shell has one too.", "What a shell has below the lowest energy that is counted, as in the 2s bands of N, O and F, is left out, so its count can be short.", "Energies are from the valence-band top, and states are counted down to −12 eV. A shell may have gaps between its marks, so its centre is a mean and needn't be a level. Weight in a distant band can pull a mark far out, and the centre too.", "The shares of the highest filled and the lowest empty state are means over any states that are degenerate with them. Those within 0.3 eV can differ, since a flatter band nearby can outweigh that state.", "The d shell of Y is wide enough to take in part of the neighbours' states, so its weight in the filled states can be too high.", "The remaining notes are on the crystal's structure and ground state.", "The gap in r²SCAN is typically 20 to 30% too narrow, by our tests."], "caution": "Some of these results are doubtful; see the notes after them.", "values": {"filled_shells": {"Y 4d": {"electrons_per_atom": 1.1, "centre_eV": -3.18, "lower_mark_eV": -6.1, "upper_mark_eV": -0.9}, "P 3p": {"electrons_per_atom": 1.0, "centre_eV": -4.86, "lower_mark_eV": -5.5, "upper_mark_eV": -3.2}, "O 2p": {"electrons_per_atom": 5.0, "centre_eV": -2.56, "lower_mark_eV": -5.7, "upper_mark_eV": -0.5}}, "shares_within_0.3_eV_of_the_valence_band_top_percent": {"O 2p": 97, "Y 4d": 1, "the rest": 1}, "shares_within_0.3_eV_of_the_conduction_band_bottom_percent": {"Y 4d": 53, "O 2p": 4, "P 3p": 2, "the rest": 42}, "shares_of_the_highest_filled_state_percent": {"O 2p": 98, "Y 4d": 1, "the rest": 1}, "shares_of_the_lowest_empty_state_percent": {"Y 4d": 23, "O 2p": 2, "the rest": 75}}, "structure": {"cell": {"a": 6.873, "c": 6.25}, "sites": [["Y", "3c", 0.5, 0, 0], ["P", "3d", 0.5, 0, 0.5], ["O", "12k", 0.1404, 0.4436, 0.3183]], "relaxed_in": "r²SCAN", "starting_structure": "a calculated one from the Alexandria database"}, "ground_state": {"method": "r²SCAN", "program": "our DFT code", "energy_above_hull_meV_per_atom": 50, "magnetic_order": "none"}, "notes_on_the_results": {"notes": ["The rest of the states lies in shells that aren't named, such as most elements' outer s, or in no orbital, as between the atoms. At the conduction-band bottom it is so large that the named shells are a poor description. Most metals' empty p shells aren't projected on, so their neighbours' counts and shares take in part of that weight.", "The remaining notes are on the crystal's structure and ground state.", "The crystal lies 50 meV per atom above another structure of this formula, a measured one (COD 1530427) in space group I4_1/amd."]}, "run_times": {"this_property": ["Our DFT code, r²SCAN single point with density of states (18 atoms, 100 k-points, 900-point k-mesh for the density of states): 27 s on 16 vCPUs (Intel Xeon)."]}}